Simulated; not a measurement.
{"step": "Si–Si + H₂O → Si–OH + H–Si", "site": "a vacancy of O", "place": "2.1 Å into the amorphous SiO₂ from interface 1, the Si face, (0001), of 4H-SiC under nitrided SiO₂", "stack": "nitrided SiO₂ on the polar faces of 4H-SiC", "series": ["the reactions of one O vacancy (at O282, a vacancy of O) in a stack of nitrided SiO₂ on the polar faces of 4H-SiC, by the reagent", "the step Si–Si + H₂O → Si–OH + H–Si, at the O vacancy of amorphous SiO₂ in a stack of nitrided SiO₂ on the polar faces of 4H-SiC, by its depth at interface 1, the Si face, (0001), of 4H-SiC under nitrided SiO₂"], "model": "The clean cell has 283 atoms and is 11.1 × 11.1 Å in the plane. It repeats 15 Å of 4H-SiC and 12 Å of amorphous SiO₂, with no vacuum. In the plane the 4H-SiC has r²SCAN's lattice constant (a = 3.078 Å). The film is one small, fully bonded network of about 2.3 g/cm³, which stands in for the glass. It has five N atoms near interface 1, but its band edges and permittivity are taken as the pure oxide's. Interface 1 has six Si–O and five Si–N bonds to the film, with one C adatom on three Si. Interface 2 has three C–Si and three C–O bonds to the film, with eight threefold N atoms in place of C. The cell is one of 48 networks that were annealed by switching bonds under a model of springs, with three H atoms on chosen sorts of site. The learned potential PET-MAD relaxed the lowest, and r²SCAN chose among eight for a low energy, a clean gap, a small field in the channel and a usual density. The cell was aged until 47 anneals and pushes with PET-MAD proposed nothing that r²SCAN put 0.01 eV lower. r²SCAN then relaxed its atoms and its period. A real interface has many local structures, and this is only one.", "method": "Plane-wave PAW DFT in our DFT code, with waves that fade out about a cutoff of 510 eV and end at 561, the one k-point (¼, ¼, ¼) and 0.01 eV of Gaussian smearing. A model of springs sketched routes for this step, with its possible partners and the sides from which they meet. A learned potential followed those, and proposed 2 routes. The meta-GGA r²SCAN took a single point at each one's top, and relaxed the ends of the lowest 1, with all atoms free in a fixed lattice. It ran a climbing-image nudged elastic band of five inner images on 1 of them. The screened hybrid HSE06 then relaxed that route's ends and band again. The values in the double range-separated hybrid HISS are single points on HSE06's structures. The values in r²SCAN+rVV10 and the GGA RPBE are single points on r²SCAN's structures. The periodic images of each stage's fitted dipole are removed by this study's own model of layered dielectrics. Every functional's start, top and end were solved with a search for lower electronic states. This is one step at one site of one model, and another mechanism can be lower. The energies have no vibrations, tunnelling or temperature.", "known_errors": "Against 10 measured activation energies of H₂'s reaction with dangling bonds and of the H's loss, with zero-point terms, HSE06 was 0.35 eV off on average (16% of their size). That missed our marks, but beat predicting no change between like cases. The others' mean misses were: HISS 0.36 eV (17%), r²SCAN 0.39 eV (18%). At the Si and Ge of a channel, its barriers counted from H₂ in the gas were on average 0.33 eV too low (21%), and its energies to free an H atom 0.48 eV too high (18%). Some of the measured barriers count from H₂ dissolved in the oxide, which could move that first error by 0.1 eV (6%) either way. Those are all in Si, SiGe, SiC or SiO₂, and no other material's, passivant's or step's energy was checked. In 162 cases drawn at random, a wider search from another seed found a top over 0.1 eV lower in r²SCAN for 11, by up to 1.05 eV (65% of its barrier). In 124 cases, VASP's r²SCAN barrier on the same structures differed by 0.01 eV on average (0.9%). A site alone was relaxed once from the clean stack's structure, with no search for lower forms. ", "conventions": "The reaction energy is the end's less the start's. Each is this route's own local minimum, with the reactants or the products side by side, and their lowest form can lie well under it. Atoms keep their numbers in the clean stack, but for added ones and the site's own H, which follow those, and z runs across the layers. Each near atom is given in one periodic image, so a bond may cross the cell's edge. An IAO charge is an atom's charge in our DFT code's intrinsic atomic orbitals.", "bonds_in_HSE06": {"broken": ["Si210–Si211", "O284–H286"], "formed": ["Si210–O284", "Si211–H286"]}, "barrier_eV": {"HSE06": 0.75, "HISS": 0.84, "r²SCAN": 0.75, "r²SCAN+rVV10": 0.75, "RPBE": 0.78}, "reverse_barrier_eV": {"HSE06": 2.59, "HISS": 2.93, "r²SCAN": 2.64, "r²SCAN+rVV10": 2.6, "RPBE": 2.27}, "reaction_energy_eV": {"HSE06": -1.84, "HISS": -2.1, "r²SCAN": -1.89, "r²SCAN+rVV10": -1.86, "RPBE": -1.49}, "eV over the neutral site alone and H₂O in the gas": {"start": {"HSE06": -0.32, "HISS": -0.36, "r²SCAN": -0.52, "r²SCAN+rVV10": -0.74, "RPBE": -0.01}, "top": {"HSE06": 0.44, "HISS": 0.48, "r²SCAN": 0.23, "r²SCAN+rVV10": 0.01, "RPBE": 0.77}, "end": {"HSE06": -2.16, "HISS": -2.45, "r²SCAN": -2.41, "r²SCAN+rVV10": -2.59, "RPBE": -1.5}}, "agreement_of_the_functionals": {"spread_of_the_barrier": "0.09 eV, or 12% of HSE06's barrier", "all_give_the_reaction_energy_one_sign": true}, "paths": {"HSE06": {"distance_along_it_angstrom": [0.0, 0.94, 2.08, 2.74, 3.85, 4.66, 4.77], "uncorrected_energy_eV": [0.0, 0.13, 0.75, -0.4, -1.7, -1.84, -1.84], "lengths_angstrom": {"Si210–Si211": [2.41, 2.48, 2.98, 3.18, 3.57, 3.63, 3.63], "Si210–O284": [2.46, 2.12, 1.86, 1.69, 1.63, 1.63, 1.63], "Si211–H286": [3.31, 2.74, 2.12, 1.58, 1.43, 1.43, 1.43], "O284–H286": [0.96, 0.96, 1.03, 1.55, 2.16, 2.34, 2.34]}}, "r²SCAN": {"distance_along_it_angstrom": [0.0, 0.67, 1.32, 2.11, 3.0, 3.95, 4.78], "uncorrected_energy_eV": [0.0, 0.05, 0.31, 0.75, -1.04, -1.78, -1.89], "lengths_angstrom": {"Si210–Si211": [2.42, 2.45, 2.58, 2.96, 3.27, 3.56, 3.63], "Si210–O284": [2.49, 2.23, 2.05, 1.87, 1.66, 1.64, 1.64], "Si211–H286": [3.35, 2.92, 2.53, 2.09, 1.47, 1.43, 1.43], "O284–H286": [0.96, 0.96, 0.97, 1.05, 1.81, 2.2, 2.34]}}}, "hydrogen's_vibrations_in_r²SCAN": {"moving_atoms_with_all_others_held": ["H286"], "harmonic_modes_per_cm": {"start": [326, 1101, 3702], "top": [593, 1044, 2190], "end": [741, 911, 2500]}, "note": "The top's unstable mode needs atoms that are held here, so it isn't among these, and the top's zero-point term keeps a mode too many.", "zero_point_energy_to_add_eV": {"barrier": {"H": -0.081, "D": -0.057}, "reverse_barrier": {"H": -0.02, "D": -0.014}, "reaction_energy": {"H": -0.061, "D": -0.043}}}, "rates": {"about": "Estimates as (kT/h) exp(−barrier/kT), with any zero-point term above, and with no entropy or tunnelling. They are for atoms that already lie as at that end, so the supply of a reactant isn't in them. A barrier under 0.15 eV has none, nor has a path with no top between its ends, or an end that is held or that lies over a dip. The isotope ratio is from the harmonic partition functions of the modes above. An error of 0.1 eV is a factor of 18 at 125 °C, and of 6 at 400 °C.", "forward at 125 °C": {"log10_per_second": {"HSE06": 4.5, "HISS": 3.3, "r²SCAN": 4.5, "r²SCAN+rVV10": 4.5, "RPBE": 4.1}, "spread_in_decades": 1.2, "rate_over_that_with_D_for_every_moving_H": 2.1}, "forward at 400 °C": {"log10_per_second": {"HSE06": 8.1, "HISS": 7.5, "r²SCAN": 8.1, "r²SCAN+rVV10": 8.1, "RPBE": 7.9}, "spread_in_decades": 0.6, "rate_over_that_with_D_for_every_moving_H": 1.5}, "reverse at 125 °C": {"log10_per_second": {"HSE06": -19.6, "HISS": -23.9, "r²SCAN": -20.2, "r²SCAN+rVV10": -19.7, "RPBE": -15.6}, "spread_in_decades": 8.3, "rate_over_that_with_D_for_every_moving_H": 1.2}, "reverse at 400 °C": {"log10_per_second": {"HSE06": -6.1, "HISS": -8.6, "r²SCAN": -6.5, "r²SCAN+rVV10": -6.2, "RPBE": -3.7}, "spread_in_decades": 4.9, "rate_over_that_with_D_for_every_moving_H": 1.1}}, "electrons_in_HSE06": {"gap of 4H-SiC, eV": 3.13, "start": {"iao_charges": {"O284": -0.75, "H285": 0.4, "H286": 0.41, "Si211": 1.23, "Si210": 1.3}}, "top": {"iao_charges": {"O284": -0.68, "H285": 0.42, "H286": 0.32, "Si211": 0.95, "Si210": 1.59}, "localised orbitals over the valence edge of 4H-SiC": [{"eV": 0.58, "spin": "both", "filling": 1.0, "largest_shares": {"Si211": 0.29, "H286": 0.18, "O234": 0.07, "N189": 0.06}}]}, "end": {"iao_charges": {"O284": -0.85, "H285": 0.42, "H286": -0.15, "Si211": 1.45, "Si210": 1.71}}}, "ends_in_HSE06": {"start": [{"atom": "O284", "bonds_angstrom": {"H286": 0.959, "H285": 0.969}, "bond_angles_degrees": [106.5]}, {"atom": "H285", "bonds_angstrom": {"O284": 0.969}}, {"atom": "H286", "bonds_angstrom": {"O284": 0.959}}, {"atom": "Si211", "bonds_angstrom": {"O278": 1.655, "O234": 1.672, "N189": 1.778, "Si210": 2.415}, "bond_angles_degrees": [83.2, 96.0, 98.5, 116.2, 121.4, 121.8]}, {"atom": "Si210", "bonds_angstrom": {"O226": 1.611, "O232": 1.642, "N186": 1.777, "Si211": 2.415}, "bond_angles_degrees": [85.2, 100.1, 105.7, 106.3, 110.3, 139.2]}], "end": [{"atom": "O284", "bonds_angstrom": {"H285": 0.96, "Si210": 1.632}, "bond_angles_degrees": [114.6]}, {"atom": "H285", "bonds_angstrom": {"O284": 0.96}}, {"atom": "H286", "bonds_angstrom": {"Si211": 1.434}}, {"atom": "Si211", "bonds_angstrom": {"H286": 1.434, "O278": 1.638, "O234": 1.658, "N189": 1.763}, "bond_angles_degrees": [95.1, 99.8, 104.1, 105.2, 121.1, 133.3]}, {"atom": "Si210", "bonds_angstrom": {"O226": 1.602, "O232": 1.623, "O284": 1.632, "N186": 1.726}, "bond_angles_degrees": [101.9, 103.3, 108.6, 111.0, 113.1, 119.0]}]}, "near_atoms_in_HSE06_angstrom": {"start": {"H286": [-0.45, -0.95, 1.02], "O284": [-1.18, -0.55, 0.54], "H285": [-1.45, -1.19, -0.13], "Si211": [1.29, 1.68, 0.01], "Si210": [-1.05, 1.63, -0.59], "H182": [1.56, -1.29, -0.83], "C181": [1.56, -1.27, -1.92], "O234": [1.84, 1.03, 1.45], "O232": [-2.06, 0.8, -1.58], "O278": [0.9, 3.16, 0.63], "O226": [-1.95, 2.17, 0.64], "Si178": [0.46, -0.21, -3.23], "N186": [-0.71, 3.17, -1.42], "O268": [-1.87, -2.41, -1.53], "O246": [-0.15, 1.64, 3.03], "N189": [2.41, 2.21, -1.26], "Si218": [1.48, 1.77, 2.89], "O240": [-1.33, -0.72, 3.75], "Si205": [0.22, 4.21, -0.41], "Si193": [-3.31, 1.75, 1.38], "O247": [-2.83, 1.2, 2.81], "Si176": [-2.55, 0.73, -3.15], "O261": [-4.1, 0.61, 0.55], "Si175": [-1.85, -2.25, -3.19], "Si179": [-0.58, 2.98, -3.12], "Si171": [2.39, 2.14, -3.03], "O266": [-2.34, -3.72, 0.66], "Si199": [-2.35, -3.86, -0.92], "Si195": [2.94, 3.83, -0.82], "O238": [3.44, 3.84, 0.7], "H183": [-3.55, 3.66, -1.65]}, "top, those over 0.1 Å from the start": {"H286": [0.0, 0.0, 0.0], "O284": [-1.02, -0.09, 0.07], "H285": [-1.39, -0.87, -0.41], "Si211": [1.5, 1.49, 0.04], "Si210": [-1.4, 1.59, -0.62], "O234": [2.12, 1.05, 1.57], "O232": [-2.48, 0.9, -1.61], "O278": [0.94, 2.96, 0.63], "O226": [-2.13, 2.26, 0.63], "N186": [-0.7, 2.98, -1.39], "N189": [2.56, 2.19, -1.26], "Si205": [0.26, 4.03, -0.37], "Si193": [-3.43, 1.77, 1.45], "Si176": [-2.64, 0.74, -3.23], "O261": [-4.15, 0.57, 0.63]}, "end, those over 0.1 Å from the start": {"H286": [1.34, 0.27, -0.43], "O284": [-0.89, 0.59, 0.22], "H285": [-1.11, -0.3, -0.05], "Si211": [1.88, 1.48, 0.11], "Si210": [-1.67, 1.77, -0.59], "H182": [1.57, -1.48, -0.85], "C181": [1.56, -1.4, -1.94], "O234": [2.33, 1.11, 1.66], "O232": [-2.6, 0.91, -1.61], "O278": [0.9, 2.73, 0.54], "O226": [-2.57, 2.6, 0.45], "N186": [-0.75, 2.99, -1.39], "O246": [-0.04, 1.56, 3.0], "N189": [2.73, 2.22, -1.25], "Si218": [1.59, 1.81, 2.94], "O240": [-1.4, -0.72, 3.63], "Si205": [0.3, 3.93, -0.38], "Si193": [-3.59, 1.85, 1.44], "O247": [-2.73, 1.36, 2.71], "Si176": [-2.66, 0.72, -3.22], "O261": [-4.22, 0.56, 0.68], "Si195": [3.06, 3.87, -0.82]}}, "run_times": ["r²SCAN relaxation in our DFT code (283 atoms): 42 s on 16 vCPUs (AMD EPYC).", "r²SCAN single point with a search for lower states in our DFT code, 5 runs (282 to 285 atoms): 96 to 280 s each on 16 vCPUs (AMD EPYC).", "sketches of the reaction's routes from a model of springs: 3 s on 2 vCPUs (Intel Xeon).", "searches for saddles and their ends with a learned potential, and not DFT (285 atoms): 31 s on one shared H100.", "r²SCAN single point in our DFT code, 2 runs (285 atoms): 38 to 42 s each on 16 vCPUs (AMD EPYC).", "r²SCAN relaxation of a reaction's end in our DFT code, 3 runs (282 to 285 atoms): 72 to 135 s each on 16 vCPUs (AMD EPYC, AMD EPYC 9755, Intel Xeon 6975P-C).", "r²SCAN elastic band in our DFT code (285 atoms): 814 s on 16 vCPUs (AMD EPYC).", "HSE06 relaxation in our DFT code (283 atoms): 272 s on 16 vCPUs (AMD EPYC).", "HSE06 single point with a search for lower states in our DFT code (283 atoms): 34 s on one H100.", "HSE06 relaxation of a reaction's end in our DFT code, 3 runs (282 to 285 atoms): 246 to 257 s each on 16 vCPUs (AMD EPYC).", "HSE06 elastic band in our DFT code (285 atoms): 2,372 s on 32 vCPUs (AMD EPYC).", "HSE06 single point with a search for lower states in our DFT code, 4 runs (282 to 285 atoms): 649 to 1,295 s each on 32 vCPUs (AMD EPYC, Intel Xeon).", "HISS single point with a search for lower states in our DFT code, 4 runs (282 to 285 atoms): 473 to 664 s each on 32 vCPUs (AMD EPYC).", "HISS single point with a search for lower states in our DFT code (283 atoms): 56 s on one H200.", "RPBE single point with a search for lower states in our DFT code, 5 runs (282 to 285 atoms): 66 to 119 s each on 16 vCPUs (AMD EPYC, Intel Xeon, Intel Xeon 6975P-C).", "r²SCAN+rVV10 single point with a search for lower states in our DFT code, 5 runs (282 to 285 atoms): 91 to 244 s each on 16 vCPUs (AMD EPYC, AMD EPYC 9755, Intel Xeon).", "r²SCAN displacements of hydrogen in our DFT code, 3 runs (285 atoms): 152 to 185 s each on 16 vCPUs (AMD EPYC, Intel Xeon 6975P-C)."]}